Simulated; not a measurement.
{"formula": "Rb2LaPuSe4", "space_group": "P2/m", "property": "refractive index and optical absorption", "method": {"name": "r²SCAN+rVV10 by independent particles, moved to HSE06's gap, without excitons, local fields, phonons or spin–orbit coupling", "program": "dft", "known_error": "We have no test on magnets, and in our tests on 54 other crystals with direct gaps over 1.2 eV, it missed the refractive index measured below the gap by 3% on average."}, "notes": ["Spin–orbit coupling, which is left out, splits a partly filled f shell, and may change the gap and this spectrum markedly.", "The onsets share the error of HSE06's gap. We have no test on such magnets, and in our tests on four magnetic dioxides of actinides HSE06 missed the measured gap by 0.3 eV on average.", "Coordinates of k are in the reciprocal axes of the conventional cell.", "The remaining notes are on the crystal's structure and ground state.", "A partly filled 5f shell has several states in r²SCAN, and a calculation can end in one that is up to 0.1 eV per atom above the lowest, with another gap and another ranking of the magnetic orders.", "r²SCAN puts the filled 5f levels of plutonium too high and the empty ones too low, so the real gap may be much wider than r²SCAN's.", "With spin–orbit coupling a gap in r²SCAN+rVV10 is usually too narrow, so it needn't be nearer the real one than the gap without.", "r²SCAN+rVV10 can choose the wrong magnetic order, or give one to a crystal that really has none."], "caution": "Some of these results are doubtful; see the notes after them.", "structure": {"cell": {"a": 7.609, "b": 4.374, "c": 8.263, "beta": 107.9}, "sites": [["Rb", "1a", 0, 0, 0], ["Rb", "1e", 0.5, 0.5, 0], ["La", "1f", 0, 0.5, 0.5], ["Pu", "1g", 0.5, 0, 0.5], ["Se", "2m", 0.2403, 0, 0.704], ["Se", "2n", 0.2724, 0.5, 0.2998]], "relaxed_in": "r²SCAN+rVV10", "starting_structure": "a calculated one from the Alexandria database"}, "values": {"refractive_index_at_long_wavelengths": 2.19, "electronic_permittivity": 4.81, "refractive_index_at_589_nm": 2.34, "refractive_index_at_589_nm_by_polarisation": {"nearly perpendicular to the ab plane": 2.17, "at 4° from a": 2.38, "along b": 2.46}, "birefringence_at_long_wavelengths": 0.172, "birefringence_at_589_nm": 0.289, "abbe_number": null, "onset_of_direct_absorption_at_1_per_μm_eV": 2.43, "onset_above_band_gap_eV": 0.31, "onset_of_direct_absorption_at_10_per_μm_eV": 2.56, "direct_absorption_at_589_nm_per_μm": 0, "efficiency_of_an_ideal_solar_cell_0.5_μm_thick_by_direct_absorption_percent": 12.2}, "ground_state": {"method": "r²SCAN+rVV10", "program": "dft", "energy_above_hull_meV_per_atom": 0, "magnetic_order": "ferromagnetic", "kind_of_order_is_decided_in_this_method": false}, "notes_on_the_results": {"notes": ["Every transition is moved up by 1.30 eV, which makes the least direct gap 2.17 eV, as in HSE06. The band gap in HSE06 is 2.12 eV, and without phonons nothing is absorbed between the two.", "The transition across r²SCAN+rVV10's least direct gap, at the zone-boundary point k = (0, 0.5, 0), is forbidden or nearly so: its Kane energy 2|p|²/m is under 0.01 eV. No transition at that point up to 3.0 eV higher has a mean Kane energy of 1 eV.", "Some polarisation reaches 1 per μm at 2.26 eV, and at 2.92 eV all of them do, a spread of 0.66 eV. The first polarisation lies at 18° from a and the last at 6° from c, 61° apart. In between, the strongest absorption falls back to 0.46 per μm, at 2.32 eV.", "Up to 9 eV, the mean ε₂, smoothed by 0.1 eV, has peaks of 0.94 at 2.6 eV, 5.9 at 5.7 eV and 6.9 at 7.8 eV.", "The mean index rises by 0.3467 from 656 to 486 nm, for an Abbe number of 3.9, which doesn't count, since the crystal absorbs at or near those wavelengths.", "Sunlight (AM1.5G) offers 12.0 mA/cm² above the band gap of 2.12 eV, of which a film 500 nm thick on a mirror, with no reflection at its front, absorbs 7.4. With only the radiative loss of a perfect absorber with that gap, a film's efficiency would be 12.2%. That is as uncertain as the absorption near the edge.", "The shift exceeds the gap that it corrects, so the strength of the absorption near the edge is uncertain. Where that absorption is strong, the index is uncertain too, even at long wavelengths. In a magnet one shift for all transitions is crude, and those within an ion's own shell, which colour many such crystals, are missing. With Pu, spin–orbit coupling could lower the edge by anything from almost nothing to about 1.2 eV, and no value from this spectrum is corrected for that. If p, d or f levels of Pu form a band edge, spin–orbit coupling mixes them, which can brighten a weak or forbidden transition, though not one that parity forbids, and can shrink the spread between polarisations. r²SCAN+rVV10 misplaces the f levels of La and Pu, so the transitions from or to them are unreliable.", "The remaining notes are on the crystal's structure and ground state.", "The ground state's moments on plutonium are the spins alone, without the orbital moments that spin–orbit coupling brings. The real moments on plutonium, and their order, may be quite different, or they may vanish.", "The magnetic order is undecided, since the lowest states are too close to rank with confidence."]}, "run_times": {"this_property": ["HSE06 single point with band energies, 2 runs (8 atoms, 45 k-points, bands at 9 k-points, spin-polarised): 6.6 to 8.2 min each on 16 vCPUs (Intel Xeon).", "PBEsol+U single point, 2 runs (8 atoms, 12 k-points, spin-polarised): 12 to 14 s each on 4 vCPUs.", "PBEsol+U search for the lowest filling of the orbitals (8 atoms, 12 k-points, spin-polarised, light settings): 50 s on 4 vCPUs (Intel Xeon).", "r²SCAN+rVV10 single point with independent-particle optics, 2 runs (8 atoms, 192 k-points, spin-polarised): 75 s (1 k-point for the optics, 38 empty bands) and 12 min (70 empty bands, k·p interpolation between the k-points) on 16 vCPUs (AMD EPYC).", "Together these used 7.7 vCPU-hours."]}}